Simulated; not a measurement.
{"material": "amorphous Sc₀.₉Mg₀.₁O₁.₄₅ on InP", "family": "amorphous insulators on silicon, germanium and other cubic channels", "design": {"channel": "InP", "host": "Sc", "guest": "Mg", "share": 0.1, "nitrogen": 0}, "what": "one periodic stack of amorphous Sc₀.₉Mg₀.₁O₁.₄₅ and InP(001), with two interfaces", "formula": "In48Mg6Sc54O99P40", "method": "A stack is periodic, with two abrupt interfaces on InP(001), and has no native oxide, interlayer, hydrogen or fixed charge. Both of the channel's faces end in In. The insulator has just enough extra anions to take the electrons of the faces' cut bonds. The insulator was melted and quenched between the faces by the learned potential PET-MAD, with every mass set to 25 u, under restraints that keep the channel whole, its back bonds free of anions, the anions apart and the film unpolarised. Then r²SCAN relaxed it for up to about eight steps at one k-point, with the channel's inner planes held, and lined up the two sides by the potentials at their atoms. The insulator's edges are medians over 6 cells of the glass alone, which PET-MAD quenched and r²SCAN relaxed. They are from PBE0 with 1/ε∞ of exact exchange, in one snapshot of PET-MAD's zero-point and 300 K vibrations. The channel's edges are HSE06's at r²SCAN's lattice, with the valence edge raised as spin–orbit coupling raises r²SCAN's. The code is our DFT code, but for the channel's lattice and spin–orbit shift and the glass's ε∞, which are VASP's.", "check_against_measurements": {"summary": "This method failed its check, against internal photoemission from one group on 12 channels and photoemission from seven groups on silicon. Between channels, a change in the insulator's conduction edge over the channel's valence edge was 0.68 eV off (root mean square), where 0.5 was allowed and predicting no change gives 0.70. A change of insulator was 0.69 eV off for electrons, against 0.64, and 0.87 for holes, against 0.92. Without silica, both were about twice as far off as predicting no change. Against internal photoemission, the conduction edges of insulators other than silica lay 0.5 eV too low on silicon, on average, and 0.5 eV too high on germanium. Barriers for holes were 0.7 eV too high on average, and Al₂O₃'s and HfO₂'s on silicon 0.9 to 2.3 eV too high. Nine of the alloy channels weren't compared, SiGe among them. The channel's gap, which the barrier for electrons subtracts, is unchecked, as are the density, the permittivity and the bonds.", "properties": {}}, "caveats": ["The potential feels no long-range field, and it sets where the ions near the interface end up, and so the interface's dipole. Melting eight pairs again in r²SCAN moved their mean barriers by up to 0.7 eV, and the standard errors leave that out.", "A stack has a gap if r²SCAN gives it over 0.3 eV at its one k-point. The others are averaged in, and the mean is unsound if they are the majority.", "By our own rule, a cell is partly crystallised if its cations' strongest Bragg peak is over half a perfect crystal's. Glassy ones have 0.15 to 0.4 of it, and some lie between.", "The hybrid's gaps of these glasses can miss those of real films by about 2 eV either way. Silica's is 9.9 eV against a measured 8.9 (Afanas'ev and Stesmans, 2000)."], "this_stack": {"electron_barrier_ev": 2.421, "hole_barrier_ev": 2.214, "r2scan_gap_at_one_k_point_ev": 1.697}, "mean_of_all_stacks": {"electron_barrier_ev": 2.649, "hole_barrier_ev": 1.986, "percent_with_a_gap": 100.0}, "partly_crystallised": false, "strongest_bragg_peak_of_the_cations": 0.206, "mean_atom_of_the_channel_faces": {"bonds_to_insulator_anions": 2.25, "bonds_to_insulator_cations": 0.375, "bonds_along_the_face": 0.0, "share_with_under_four_bonds": 0.0}, "largest_force_left_ev_angstrom": 0.072, "quench_ps": 13.8, "structure_from_learned_potential": {"lattice_angstrom": [[11.81, 0.0, 0.0], [0.0, 11.81, 0.0], [0.0, 0.0, 32.265]], "sites_fractional": [["In", 0.0082, 0.0392, 0.4645], ["In", 0.2852, 0.2944, 0.4642], ["In", 0.9809, 0.5139, 0.4624], ["In", 0.2808, 0.7522, 0.4421], ["In", 0.5002, 0.9983, 0.4563], ["In", 0.8142, 0.2607, 0.4659], ["In", 0.5268, 0.4983, 0.4597], ["In", 0.7401, 0.7433, 0.4627], ["P", 0.1299, 0.3938, 0.4189], ["P", 0.3778, 0.1391, 0.416], ["P", 0.1257, 0.8747, 0.4122], ["P", 0.3974, 0.6068, 0.4083], ["P", 0.6475, 0.3615, 0.418], ["P", 0.895, 0.1351, 0.4086], ["P", 0.6348, 0.8778, 0.4122], ["P", 0.8676, 0.6319, 0.4121], ["In", 0.0163, 0.2663, 0.3658], ["In", 0.253, 0.0051, 0.3681], ["In", 0.0012, 0.7523, 0.3665], ["In", 0.2506, 0.5012, 0.3655], ["In", 0.5078, 0.2538, 0.3683], ["In", 0.7568, 0.0042, 0.3666], ["In", 0.5089, 0.755, 0.3657], ["In", 0.7493, 0.4983, 0.3673], ["P", 0.125, 0.125, 0.3203], ["P", 0.375, 0.375, 0.3203], ["P", 0.125, 0.625, 0.3203], ["P", 0.375, 0.875, 0.3203], ["P", 0.625, 0.125, 0.3203], ["P", 0.875, 0.375, 0.3203], ["P", 0.625, 0.625, 0.3203], ["P", 0.875, 0.875, 0.3203], ["In", 0.0, 0.0, 0.2745], ["In", 0.25, 0.25, 0.2745], ["In", 0.0, 0.5, 0.2745], ["In", 0.25, 0.75, 0.2745], ["In", 0.5, 0.0, 0.2745], ["In", 0.75, 0.25, 0.2745], ["In", 0.5, 0.5, 0.2745], ["In", 0.75, 0.75, 0.2745], ["P", 0.125, 0.375, 0.2288], ["P", 0.375, 0.125, 0.2288], ["P", 0.125, 0.875, 0.2288], ["P", 0.375, 0.625, 0.2288], ["P", 0.625, 0.375, 0.2288], ["P", 0.875, 0.125, 0.2288], ["P", 0.625, 0.875, 0.2288], ["P", 0.875, 0.625, 0.2288], ["In", 0.0, 0.25, 0.183], ["In", 0.25, 0.0, 0.183], ["In", 0.0, 0.75, 0.183], ["In", 0.25, 0.5, 0.183], ["In", 0.5, 0.25, 0.183], ["In", 0.75, 0.0, 0.183], ["In", 0.5, 0.75, 0.183], ["In", 0.75, 0.5, 0.183], ["P", 0.125, 0.125, 0.1373], ["P", 0.375, 0.375, 0.1373], ["P", 0.125, 0.625, 0.1373], ["P", 0.375, 0.875, 0.1373], ["P", 0.625, 0.125, 0.1373], ["P", 0.875, 0.375, 0.1373], ["P", 0.625, 0.625, 0.1373], ["P", 0.875, 0.875, 0.1373], ["In", 0.9996, 0.9996, 0.0909], ["In", 0.2497, 0.2519, 0.0914], ["In", 0.9902, 0.5065, 0.0889], ["In", 0.2494, 0.7507, 0.0924], ["In", 0.5033, 0.004, 0.0883], ["In", 0.7489, 0.2498, 0.0891], ["In", 0.4942, 0.5068, 0.0896], ["In", 0.7505, 0.7471, 0.0898], ["P", 0.1152, 0.3687, 0.0454], ["P", 0.3797, 0.142, 0.0418], ["P", 0.1235, 0.8692, 0.0466], ["P", 0.3687, 0.6364, 0.0422], ["P", 0.6171, 0.3764, 0.0433], ["P", 0.879, 0.1247, 0.0435], ["P", 0.6272, 0.8716, 0.042], ["P", 0.8784, 0.6391, 0.0383], ["In", 0.0225, 0.2235, 0.9961], ["In", 0.2454, 0.0075, 0.0064], ["In", 0.0284, 0.7618, 0.9853], ["In", 0.2216, 0.5115, 0.0036], ["In", 0.4683, 0.2958, 0.9917], ["In", 0.7839, 0.9736, 0.9976], ["In", 0.4686, 0.7962, 0.9959], ["In", 0.73, 0.5179, 0.0015], ["O", 0.2384, 0.7408, 0.7913], ["O", 0.0301, 0.8057, 0.7367], ["O", 0.229, 0.466, 0.535], ["O", 0.0921, 0.1338, 0.5861], ["Mg", 0.9132, 0.0794, 0.7363], ["Sc", 0.3031, 0.8069, 0.9153], ["Sc", 0.4807, 0.3024, 0.8762], ["O", 0.8212, 0.207, 0.7215], ["Mg", 0.0441, 0.98, 0.9333], ["Sc", 0.7819, 0.6134, 0.6368], ["O", 0.0069, 0.5696, 0.5801], ["Sc", 0.5853, 0.722, 0.7737], ["O", 0.6698, 0.7791, 0.7237], ["O", 0.0451, 0.1011, 0.8884], ["O", 0.1924, 0.0842, 0.8152], ["Sc", 0.8613, 0.3099, 0.6704], ["O", 0.962, 0.1364, 0.7911], ["O", 0.4871, 0.9278, 0.7098], ["Sc", 0.3433, 0.1605, 0.8224], ["O", 0.6712, 0.9886, 0.6559], ["O", 0.3537, 0.8858, 0.8632], ["O", 0.2611, 0.9359, 0.5757], ["Sc", 0.4954, 0.9699, 0.6481], ["Sc", 0.8436, 0.3579, 0.9058], ["Sc", 0.262, 0.5405, 0.6604], ["Sc", 0.1121, 0.6153, 0.9023], ["O", 0.5431, 0.0947, 0.5987], ["Sc", 0.0501, 0.1315, 0.6477], ["O", 0.2774, 0.6231, 0.8975], ["O", 0.8845, 0.4744, 0.7974], ["Sc", 0.1542, 0.6152, 0.5499], ["O", 0.1788, 0.2244, 0.5082], ["O", 0.6614, 0.0605, 0.9687], ["O", 0.1021, 0.5981, 0.9652], ["O", 0.3569, 0.4308, 0.9711], ["Sc", 0.647, 0.2511, 0.722], ["O", 0.3177, 0.2138, 0.7618], ["O", 0.1007, 0.8755, 0.8282], ["O", 0.9185, 0.8937, 0.4856], ["O", 0.7527, 0.7045, 0.876], ["Sc", 0.5517, 0.4274, 0.659], ["O", 0.6675, 0.5464, 0.6813], ["Sc", 0.0454, 0.4665, 0.8148], ["O", 0.4375, 0.5683, 0.6534], ["Sc", 0.3429, 0.8555, 0.5273], ["O", 0.8719, 0.405, 0.4972], ["O", 0.9132, 0.4145, 0.7169], ["O", 0.7746, 0.2625, 0.5727], ["O", 0.8885, 0.1303, 0.5065], ["O", 0.9531, 0.3115, 0.8576], ["O", 0.4478, 0.8016, 0.6508], ["O", 0.1199, 0.0894, 0.9724], ["Sc", 0.7093, 0.1527, 0.6149], ["O", 0.6779, 0.2775, 0.6591], ["O", 0.2331, 0.6805, 0.7006], ["Mg", 0.0489, 0.6568, 0.7084], ["O", 0.0113, 0.6247, 0.8467], ["O", 0.7364, 0.4634, 0.8649], ["Sc", 0.3947, 0.4333, 0.5547], ["Sc", 0.7469, 0.8673, 0.851], ["O", 0.4755, 0.578, 0.5579], ["O", 0.5068, 0.3404, 0.8099], ["O", 0.2305, 0.8865, 0.6635], ["O", 0.8061, 0.0174, 0.5799], ["O", 0.7533, 0.2569, 0.8098], ["O", 0.043, 0.3008, 0.6656], ["Sc", 0.6342, 0.6688, 0.5507], ["Sc", 0.3884, 0.3679, 0.757], ["O", 0.2651, 0.9399, 0.7407], ["O", 0.6105, 0.8554, 0.8107], ["Sc", 0.4198, 0.2086, 0.6175], ["O", 0.3402, 0.9006, 0.9691], ["O", 0.6401, 0.9629, 0.8834], ["O", 0.1403, 0.9825, 0.5031], ["O", 0.1372, 0.4502, 0.8727], ["Sc", 0.8514, 0.7876, 0.7363], ["Sc", 0.0868, 0.2712, 0.8911], ["O", 0.8524, 0.7667, 0.6165], ["O", 0.9923, 0.3068, 0.9397], ["O", 0.0928, 0.5733, 0.7636], ["Sc", 0.3064, 0.4748, 0.8585], ["O", 0.4029, 0.8541, 0.4691], ["Sc", 0.5416, 0.9902, 0.5488], ["Sc", 0.6271, 0.1141, 0.916], ["Sc", 0.068, 0.8219, 0.5014], ["Sc", 0.06, 0.7358, 0.7985], ["O", 0.9949, 0.3337, 0.5726], ["O", 0.4507, 0.6886, 0.736], ["O", 0.5943, 0.568, 0.9608], ["O", 0.6245, 0.621, 0.489], ["O", 0.3127, 0.2966, 0.864], ["O", 0.8033, 0.4893, 0.9429], ["Mg", 0.7851, 0.526, 0.7296], ["O", 0.0504, 0.7961, 0.5625], ["O", 0.8726, 0.653, 0.7003], ["O", 0.6391, 0.0115, 0.5016], ["Sc", 0.4292, 0.6903, 0.6027], ["Sc", 0.0333, 0.0238, 0.834], ["Sc", 0.559, 0.6843, 0.6797], ["O", 0.1252, 0.8103, 0.9273], ["O", 0.6215, 0.6825, 0.6184], ["Sc", 0.263, 0.9063, 0.8062], ["Sc", 0.4091, 0.0669, 0.7337], ["O", 0.7617, 0.2124, 0.8984], ["O", 0.8674, 0.7567, 0.7973], ["O", 0.4991, 0.3481, 0.7094], ["Sc", 0.1596, 0.848, 0.6095], ["O", 0.2283, 0.7355, 0.507], ["O", 0.4022, 0.1042, 0.6673], ["Sc", 0.904, 0.701, 0.5593], ["O", 0.0718, 0.3327, 0.7725], ["Sc", 0.8439, 0.1644, 0.8458], ["O", 0.0872, 0.5355, 0.6723], ["Sc", 0.0375, 0.4499, 0.6234], ["Sc", 0.2289, 0.0838, 0.5433], ["Sc", 0.6892, 0.5739, 0.9079], ["O", 0.7573, 0.7828, 0.5274], ["O", 0.209, 0.4288, 0.6141], ["O", 0.8608, 0.9907, 0.8454], ["O", 0.7733, 0.5774, 0.5687], ["O", 0.468, 0.4779, 0.8862], ["Sc", 0.5019, 0.9616, 0.846], ["O", 0.0725, 0.0927, 0.7137], ["Sc", 0.6583, 0.9627, 0.7182], ["Sc", 0.8496, 0.93, 0.6324], ["O", 0.2692, 0.45, 0.7164], ["Mg", 0.1324, 0.1749, 0.7666], ["O", 0.5283, 0.2562, 0.9339], ["O", 0.8318, 0.9481, 0.7175], ["O", 0.5824, 0.105, 0.7395], ["Mg", 0.7959, 0.9638, 0.5193], ["O", 0.49, 0.824, 0.5603], ["O", 0.2537, 0.6867, 0.5994], ["O", 0.4451, 0.7286, 0.9374], ["Sc", 0.8459, 0.4182, 0.5633], ["O", 0.8568, 0.4489, 0.6302], ["O", 0.8845, 0.1509, 0.6368], ["O", 0.7098, 0.3878, 0.7493], ["O", 0.3991, 0.0277, 0.5214], ["Sc", 0.0869, 0.4103, 0.7166], ["O", 0.4838, 0.1301, 0.8636], ["O", 0.0199, 0.9485, 0.6461], ["O", 0.4808, 0.3615, 0.6075], ["Sc", 0.6638, 0.4068, 0.8078], ["Sc", 0.8789, 0.3126, 0.7688], ["O", 0.6815, 0.5905, 0.7891], ["O", 0.3085, 0.2271, 0.5744], ["Sc", 0.9232, 0.1676, 0.5664], ["Sc", 0.165, 0.3199, 0.5612], ["O", 0.409, 0.0151, 0.7963], ["Sc", 0.2709, 0.607, 0.7564], ["Sc", 0.826, 0.613, 0.8279], ["O", 0.4224, 0.3854, 0.4946], ["O", 0.0142, 0.6473, 0.5035], ["Sc", 0.1167, 0.9288, 0.7052], ["Sc", 0.3428, 0.8146, 0.7036], ["O", 0.9214, 0.9001, 0.9658], ["Sc", 0.4343, 0.5591, 0.9384], ["O", 0.3201, 0.4888, 0.7983]]}, "structure_after_r2scan": {"lattice_angstrom": [[11.81, 0.0, 0.0], [0.0, 11.81, 0.0], [0.0, 0.0, 32.265]], "sites_fractional": [["In", 0.9831, 0.0315, 0.4628], ["In", 0.2761, 0.292, 0.465], ["In", 0.9642, 0.5064, 0.4647], ["In", 0.2706, 0.7529, 0.443], ["In", 0.4833, 0.9833, 0.4588], ["In", 0.7973, 0.253, 0.4665], ["In", 0.518, 0.5, 0.4622], ["In", 0.7415, 0.7466, 0.4656], ["P", 0.1224, 0.3932, 0.42], ["P", 0.3718, 0.1341, 0.4176], ["P", 0.1186, 0.8768, 0.4119], ["P", 0.3897, 0.607, 0.4096], ["P", 0.6377, 0.3608, 0.4196], ["P", 0.882, 0.1364, 0.4075], ["P", 0.6269, 0.8736, 0.4137], ["P", 0.8618, 0.63, 0.413], ["In", 0.0139, 0.2636, 0.3668], ["In", 0.2501, 0.0035, 0.3684], ["In", 0.9984, 0.7488, 0.3669], ["In", 0.2468, 0.4984, 0.3663], ["In", 0.5031, 0.2491, 0.3695], ["In", 0.7489, 0.9981, 0.3671], ["In", 0.5051, 0.751, 0.3664], ["In", 0.7454, 0.4946, 0.3683], ["P", 0.125, 0.125, 0.3203], ["P", 0.375, 0.375, 0.3203], ["P", 0.125, 0.625, 0.3203], ["P", 0.375, 0.875, 0.3203], ["P", 0.625, 0.125, 0.3203], ["P", 0.875, 0.375, 0.3203], ["P", 0.625, 0.625, 0.3203], ["P", 0.875, 0.875, 0.3203], ["In", 0.0, 0.0, 0.2745], ["In", 0.25, 0.25, 0.2745], ["In", 0.0, 0.5, 0.2745], ["In", 0.25, 0.75, 0.2745], ["In", 0.5, 0.0, 0.2745], ["In", 0.75, 0.25, 0.2745], ["In", 0.5, 0.5, 0.2745], ["In", 0.75, 0.75, 0.2745], ["P", 0.125, 0.375, 0.2288], ["P", 0.375, 0.125, 0.2288], ["P", 0.125, 0.875, 0.2288], ["P", 0.375, 0.625, 0.2288], ["P", 0.625, 0.375, 0.2288], ["P", 0.875, 0.125, 0.2288], ["P", 0.625, 0.875, 0.2288], ["P", 0.875, 0.625, 0.2288], ["In", 0.0, 0.25, 0.183], ["In", 0.25, 0.0, 0.183], ["In", 0.0, 0.75, 0.183], ["In", 0.25, 0.5, 0.183], ["In", 0.5, 0.25, 0.183], ["In", 0.75, 0.0, 0.183], ["In", 0.5, 0.75, 0.183], ["In", 0.75, 0.5, 0.183], ["P", 0.125, 0.125, 0.1373], ["P", 0.375, 0.375, 0.1373], ["P", 0.125, 0.625, 0.1373], ["P", 0.375, 0.875, 0.1373], ["P", 0.625, 0.125, 0.1373], ["P", 0.875, 0.375, 0.1373], ["P", 0.625, 0.625, 0.1373], ["P", 0.875, 0.875, 0.1373], ["In", 0.9989, 0.0004, 0.0909], ["In", 0.2491, 0.2514, 0.0912], ["In", 0.9921, 0.5053, 0.0896], ["In", 0.2472, 0.7528, 0.093], ["In", 0.5041, 1.0, 0.0883], ["In", 0.7505, 0.2482, 0.09], ["In", 0.4969, 0.5038, 0.0901], ["In", 0.7496, 0.7474, 0.0897], ["P", 0.1134, 0.3673, 0.0452], ["P", 0.3762, 0.134, 0.0425], ["P", 0.1227, 0.8716, 0.0464], ["P", 0.3659, 0.6321, 0.0452], ["P", 0.6196, 0.3717, 0.0435], ["P", 0.8766, 0.1234, 0.0433], ["P", 0.6198, 0.8636, 0.0407], ["P", 0.8824, 0.6401, 0.0393], ["In", 0.0227, 0.2207, 0.9963], ["In", 0.2436, 0.0038, 0.0027], ["In", 0.0247, 0.765, 0.9861], ["In", 0.2206, 0.5129, 0.0045], ["In", 0.4701, 0.2804, 0.9947], ["In", 0.7727, 0.9743, 0.9991], ["In", 0.4537, 0.7841, 0.9959], ["In", 0.7413, 0.5099, 0.0041], ["O", 0.2234, 0.7289, 0.7877], ["O", 0.0168, 0.7906, 0.735], ["O", 0.2177, 0.4589, 0.5375], ["O", 0.074, 0.1332, 0.5863], ["Mg", 0.8971, 0.064, 0.7352], ["Sc", 0.2799, 0.7905, 0.9152], ["Sc", 0.4484, 0.2875, 0.8785], ["O", 0.802, 0.1908, 0.7227], ["Mg", 0.0312, 0.9802, 0.9343], ["Sc", 0.7678, 0.6014, 0.6406], ["O", 0.0101, 0.5785, 0.5874], ["Sc", 0.571, 0.7096, 0.7762], ["O", 0.6556, 0.7664, 0.7257], ["O", 0.0209, 0.0921, 0.8861], ["O", 0.1733, 0.0639, 0.8155], ["Sc", 0.8443, 0.2978, 0.6714], ["O", 0.9453, 0.1165, 0.7912], ["O", 0.4712, 0.9123, 0.711], ["Sc", 0.322, 0.1417, 0.8241], ["O", 0.6506, 0.978, 0.6564], ["O", 0.3371, 0.8697, 0.8638], ["O", 0.2398, 0.9373, 0.5774], ["Sc", 0.4761, 0.953, 0.6487], ["Sc", 0.8442, 0.3468, 0.9076], ["Sc", 0.2528, 0.5073, 0.666], ["Sc", 0.0869, 0.5942, 0.9013], ["O", 0.5232, 0.0843, 0.6005], ["Sc", 0.0344, 0.1239, 0.6484], ["O", 0.2395, 0.6287, 0.8863], ["O", 0.8632, 0.4585, 0.7982], ["Sc", 0.1429, 0.6094, 0.5482], ["O", 0.1673, 0.222, 0.5078], ["O", 0.6485, 0.0666, 0.9723], ["O", 0.106, 0.6028, 0.9651], ["O", 0.3594, 0.4205, 0.9774], ["Sc", 0.6297, 0.2364, 0.7231], ["O", 0.3024, 0.1967, 0.7642], ["O", 0.0848, 0.8551, 0.828], ["O", 0.8901, 0.8825, 0.4814], ["O", 0.7542, 0.7005, 0.8774], ["Sc", 0.5386, 0.4109, 0.6601], ["O", 0.6518, 0.5301, 0.6839], ["Sc", 0.0227, 0.4469, 0.817], ["O", 0.4223, 0.5506, 0.6544], ["Sc", 0.3209, 0.8359, 0.5344], ["O", 0.8559, 0.3957, 0.4984], ["O", 0.8926, 0.3974, 0.719], ["O", 0.7559, 0.2516, 0.5739], ["O", 0.8678, 0.1204, 0.5072], ["O", 0.9465, 0.3023, 0.8577], ["O", 0.4312, 0.7834, 0.6539], ["O", 0.1193, 0.0908, 0.9694], ["Sc", 0.6903, 0.1393, 0.616], ["O", 0.662, 0.2667, 0.6603], ["O", 0.2255, 0.6529, 0.7013], ["Mg", 0.0389, 0.6413, 0.7086], ["O", 0.9894, 0.6074, 0.8464], ["O", 0.7305, 0.4575, 0.8694], ["Sc", 0.3836, 0.4231, 0.556], ["Sc", 0.728, 0.8602, 0.855], ["O", 0.4676, 0.5672, 0.5589], ["O", 0.4914, 0.3231, 0.8146], ["O", 0.2087, 0.8541, 0.6646], ["O", 0.7897, 0.0106, 0.5822], ["O", 0.7436, 0.2435, 0.8154], ["O", 0.0244, 0.2895, 0.6671], ["Sc", 0.6262, 0.6604, 0.553], ["Sc", 0.3756, 0.3493, 0.7601], ["O", 0.2496, 0.9281, 0.7403], ["O", 0.5938, 0.8406, 0.8148], ["Sc", 0.3988, 0.1956, 0.6194], ["O", 0.3386, 0.8936, 0.9669], ["O", 0.6228, 0.956, 0.8871], ["O", 0.1079, 0.9795, 0.5041], ["O", 0.1185, 0.4386, 0.8751], ["Sc", 0.8375, 0.7719, 0.7335], ["Sc", 0.0861, 0.2565, 0.8899], ["O", 0.8379, 0.7593, 0.6222], ["O", 0.9929, 0.2964, 0.939], ["O", 0.0769, 0.5558, 0.7649], ["Sc", 0.2853, 0.4734, 0.8599], ["O", 0.3944, 0.8366, 0.4761], ["Sc", 0.5187, 0.9827, 0.5501], ["Sc", 0.6166, 0.1106, 0.9182], ["Sc", 0.0436, 0.8168, 0.5015], ["Sc", 0.0429, 0.7177, 0.7975], ["O", 0.9781, 0.3311, 0.5726], ["O", 0.4381, 0.6728, 0.7383], ["O", 0.6066, 0.563, 0.9617], ["O", 0.621, 0.6192, 0.4906], ["O", 0.2782, 0.2764, 0.8663], ["O", 0.8236, 0.484, 0.9459], ["Mg", 0.7668, 0.5081, 0.7332], ["O", 0.0247, 0.8046, 0.5621], ["O", 0.8577, 0.6326, 0.701], ["O", 0.6205, 0.9998, 0.5041], ["Sc", 0.4186, 0.6787, 0.6043], ["Sc", 0.0154, 0.0023, 0.8336], ["Sc", 0.5421, 0.6666, 0.6825], ["O", 0.1137, 0.8259, 0.9309], ["O", 0.6078, 0.6686, 0.621], ["Sc", 0.2472, 0.8895, 0.8068], ["Sc", 0.3914, 0.0505, 0.7349], ["O", 0.76, 0.2012, 0.9027], ["O", 0.8571, 0.7378, 0.7936], ["O", 0.4819, 0.3321, 0.7105], ["Sc", 0.1373, 0.8454, 0.6089], ["O", 0.2014, 0.7329, 0.5041], ["O", 0.3816, 0.0859, 0.6685], ["Sc", 0.892, 0.6948, 0.5649], ["O", 0.0509, 0.3149, 0.7747], ["Sc", 0.8397, 0.15, 0.8505], ["O", 0.0755, 0.5158, 0.6751], ["Sc", 0.023, 0.4422, 0.6243], ["Sc", 0.2129, 0.0764, 0.5412], ["Sc", 0.7113, 0.5718, 0.9129], ["O", 0.7484, 0.7765, 0.5321], ["O", 0.196, 0.4103, 0.6166], ["O", 0.8444, 0.9765, 0.8466], ["O", 0.7644, 0.5687, 0.5715], ["O", 0.4349, 0.4608, 0.889], ["Sc", 0.4833, 0.9496, 0.849], ["O", 0.0567, 0.0815, 0.7139], ["Sc", 0.641, 0.9487, 0.7179], ["Sc", 0.8344, 0.9238, 0.6371], ["O", 0.2523, 0.4233, 0.7201], ["Mg", 0.1128, 0.1578, 0.7679], ["O", 0.5179, 0.2531, 0.9342], ["O", 0.8195, 0.9331, 0.7112], ["O", 0.566, 0.0896, 0.7402], ["Mg", 0.7779, 0.9554, 0.5223], ["O", 0.4746, 0.8197, 0.5662], ["O", 0.2526, 0.7048, 0.5859], ["O", 0.408, 0.6945, 0.9421], ["Sc", 0.8255, 0.405, 0.5645], ["O", 0.8435, 0.4377, 0.6311], ["O", 0.8676, 0.1398, 0.6382], ["O", 0.6897, 0.3693, 0.7537], ["O", 0.376, 0.0146, 0.5219], ["Sc", 0.0655, 0.393, 0.7189], ["O", 0.4591, 0.1164, 0.8666], ["O", 0.0086, 0.9432, 0.6458], ["O", 0.4651, 0.3466, 0.6085], ["Sc", 0.6512, 0.3901, 0.8129], ["Sc", 0.8593, 0.2928, 0.771], ["O", 0.6632, 0.5759, 0.7919], ["O", 0.2935, 0.2141, 0.5745], ["Sc", 0.9054, 0.1573, 0.5675], ["Sc", 0.1499, 0.3085, 0.5629], ["O", 0.3929, 0.999, 0.798], ["Sc", 0.2557, 0.5875, 0.7584], ["Sc", 0.8107, 0.602, 0.8274], ["O", 0.4132, 0.382, 0.4955], ["O", 0.9928, 0.6377, 0.5076], ["Sc", 0.1016, 0.9164, 0.7049], ["Sc", 0.3253, 0.7951, 0.7062], ["O", 0.9091, 0.9006, 0.9675], ["Sc", 0.4475, 0.5331, 0.944], ["O", 0.3088, 0.4725, 0.8]]}, "definitions": "The barrier for holes is the channel's valence edge less the insulator's, and that for electrons is the insulator's conduction edge less the channel's. By our own rule, the glass's valence edge passes over one filled level for every 20 anions, which in oxides usually puts it 0.2 to 0.7 eV under the highest, and with nitrogen can put it further. Its conduction edge passes over up to as many empty levels that are spread over fewer than ten atoms.", "run_times": ["r²SCAN and HSE06 on the channel's crystal in our DFT code (8 atoms): 28 s on 16 vCPUs (AMD EPYC).", "melt, quench and vibrations of the glass with PET-MAD, 6 runs (108 atoms): 917 to 2,908 s each on 4 vCPUs (AMD EPYC, Intel Xeon).", "r²SCAN relaxation of the glass in our DFT code, 6 runs (108 atoms): 104 to 347 s each on 16 vCPUs (AMD EPYC, Intel Xeon).", "levels of the glass in our DFT code, once with HSE06 and twice with dielectric-dependent PBE0, 6 runs (108 atoms): 238 to 462 s each on 16 vCPUs (AMD EPYC).", "melt and quench of the insulator on the channel with PET-MAD, 10 runs (247 atoms): 612 to 2,354 s each on 16 vCPUs (AMD EPYC, Intel Xeon).", "r²SCAN relaxation of the stack in our DFT code, 10 runs (247 atoms): 289 to 484 s each on 16 vCPUs (AMD EPYC, Intel Xeon)."]}